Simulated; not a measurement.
{"material": "amorphous B₀.₉Sc₀.₁O₁.₅ on GaN", "family": "amorphous insulators on GaN and silicon carbide", "design": {"channel": "GaN", "host": "B", "guest": "Sc", "share": 0.1, "nitrogen": 0}, "what": "one periodic stack of amorphous B₀.₉Sc₀.₁O₁.₅ and GaN(0001), with two interfaces", "formula": "Ga120Sc5B49H18N120O90", "method": "Quenched from the melt with the learned potential PET-MAD, and partly relaxed in r²SCAN with the channel's inner planes held. The barriers use this stack's line-up, HSE06 edges for the channel, and dielectric-dependent PBE0 edges for the vibrating glass. The channel is two mirrored halves, whose backs are capped with hydrogen and face each other across a gap.", "check_against_measurements": {"summary": "Barriers for holes were compared with 18 photoemission values from three groups, mostly of simple oxides on GaN. A change of insulator within one group's values was 0.63 eV off, against 1.03 eV for predicting no change, but among the metal oxides alone it was hardly better than predicting no change. Barriers for electrons failed the same check (1.6 eV off, no better than no change), and oxynitrides, the interface's own dipole and the other properties are unchecked.", "properties": {"barrier for holes": {"bar": "missed, with an error in a change of 0.63 eV, where 0.5 was allowed and predicting no change gives 1.03", "least_change_taken_as_resolved": "0.65 eV"}}, "failed": {"barrier for electrons": "an error in a change of 1.63 eV, against a bar of 0.50 and 1.60 for predicting no change"}}, "known_limit": "Against 12 measured cases on GaN and SiC, ten of this method's conduction edges were within about 0.8 eV, as often high as low. MgO's was about 3 eV too low, and that of an oxide of Al and Ti 1.5 eV too high. So a change in the barrier for electrons between insulators was no better than predicting none.", "caveats": ["By our own rule, a cell is partly crystallised if its cations' strongest Bragg peak is over half a perfect crystal's. Glassy ones have 0.15 to 0.4 of it, and some lie between.", "The hybrid's gaps of these glasses can miss those of real films by about 2 eV either way. Silica's is 9.9 eV against a measured 8.9 (Afanas'ev and Stesmans, 2000), and MgO's barriers on GaN are 2.3 eV for holes and 0.1 for electrons, against a measured 1.2 and 2.8 (Supardan and colleagues, 2019)."], "quench_ps": 13.8, "partly_crystallised": false, "strongest_bragg_peak_of_the_cations": 0.179, "barriers_ev": {"electrons": 4.212, "holes": 2.534}, "r2scan_gap_at_one_k_point_ev": 2.397, "largest_force_left_ev_angstrom": 0.114, "structure_from_learned_potential": {"lattice_angstrom": [[9.567, 5.524, 0.0], [-9.567, 5.524, 0.0], [0.0, 0.0, 48.678]], "sites_fractional": [["Ga", 0.9985, 0.4968, 0.5766], ["Ga", 0.1692, 0.8374, 0.5767], ["Ga", 0.0036, 0.0022, 0.5769], ["Ga", 0.1627, 0.3258, 0.576], ["Ga", 0.3412, 0.6679, 0.5769], ["Ga", 0.3316, 0.1604, 0.576], ["Ga", 0.4958, 0.4927, 0.5735], ["Ga", 0.6672, 0.8307, 0.576], ["Ga", 0.501, 0.9994, 0.5753], ["Ga", 0.665, 0.3293, 0.5759], ["Ga", 0.8334, 0.6687, 0.5766], ["Ga", 0.8292, 0.1626, 0.5765], ["N", 0.1682, 0.6653, 0.5656], ["N", 0.3353, 0.9972, 0.5617], ["N", 0.1683, 0.1646, 0.5623], ["N", 0.3288, 0.4954, 0.5635], ["N", 0.5034, 0.8324, 0.5626], ["N", 0.4993, 0.3275, 0.5627], ["N", 0.6633, 0.6616, 0.5629], ["N", 0.834, 0.9989, 0.5637], ["N", 0.6661, 0.1649, 0.5619], ["N", 0.8348, 0.5023, 0.564], ["N", 0.0004, 0.8343, 0.5635], ["N", 0.9984, 0.3318, 0.5632], ["Ga", 0.167, 0.6668, 0.524], ["Ga", 0.3339, 0.9998, 0.5226], ["Ga", 0.167, 0.1662, 0.5228], ["Ga", 0.332, 0.4993, 0.5231], ["Ga", 0.5007, 0.8335, 0.5229], ["Ga", 0.4999, 0.3314, 0.5228], ["Ga", 0.6667, 0.6664, 0.5228], ["Ga", 0.8337, 0.0004, 0.5234], ["Ga", 0.6665, 0.1662, 0.5227], ["Ga", 0.8336, 0.5005, 0.5234], ["Ga", 0.0005, 0.834, 0.5234], ["Ga", 0.9996, 0.333, 0.5232], ["N", 0.0, 0.5, 0.5099], ["N", 0.1667, 0.8333, 0.5099], ["N", 0.0, 0.0, 0.5099], ["N", 0.1667, 0.3333, 0.5099], ["N", 0.3333, 0.6667, 0.5099], ["N", 0.3333, 0.1667, 0.5099], ["N", 0.5, 0.5, 0.5099], ["N", 0.6667, 0.8333, 0.5099], ["N", 0.5, 0.0, 0.5099], ["N", 0.6667, 0.3333, 0.5099], ["N", 0.8333, 0.6667, 0.5099], ["N", 0.8333, 0.1667, 0.5099], ["Ga", 0.0, 0.5, 0.4697], ["Ga", 0.1667, 0.8333, 0.4697], ["Ga", 0.0, 0.0, 0.4697], ["Ga", 0.1667, 0.3333, 0.4697], ["Ga", 0.3333, 0.6667, 0.4697], ["Ga", 0.3333, 0.1667, 0.4697], ["Ga", 0.5, 0.5, 0.4697], ["Ga", 0.6667, 0.8333, 0.4697], ["Ga", 0.5, 0.0, 0.4697], ["Ga", 0.6667, 0.3333, 0.4697], ["Ga", 0.8333, 0.6667, 0.4697], ["Ga", 0.8333, 0.1667, 0.4697], ["N", 0.1667, 0.6667, 0.4565], ["N", 0.3333, 1.0, 0.4565], ["N", 0.1667, 0.1667, 0.4565], ["N", 0.3333, 0.5, 0.4565], ["N", 0.5, 0.8333, 0.4565], ["N", 0.5, 0.3333, 0.4565], ["N", 0.6667, 0.6667, 0.4565], ["N", 0.8333, 1.0, 0.4565], ["N", 0.6667, 0.1667, 0.4565], ["N", 0.8333, 0.5, 0.4565], ["N", 0.0, 0.8333, 0.4565], ["N", 1.0, 0.3333, 0.4565], ["Ga", 0.1667, 0.6667, 0.4163], ["Ga", 0.3333, 1.0, 0.4163], ["Ga", 0.1667, 0.1667, 0.4163], ["Ga", 0.3333, 0.5, 0.4163], ["Ga", 0.5, 0.8333, 0.4163], ["Ga", 0.5, 0.3333, 0.4163], ["Ga", 0.6667, 0.6667, 0.4163], ["Ga", 0.8333, 1.0, 0.4163], ["Ga", 0.6667, 0.1667, 0.4163], ["Ga", 0.8333, 0.5, 0.4163], ["Ga", 0.0, 0.8333, 0.4163], ["Ga", 1.0, 0.3333, 0.4163], ["N", 0.0, 0.5, 0.4032], ["N", 0.1667, 0.8333, 0.4032], ["N", 0.0, 0.0, 0.4032], ["N", 0.1667, 0.3333, 0.4032], ["N", 0.3333, 0.6667, 0.4032], ["N", 0.3333, 0.1667, 0.4032], ["N", 0.5, 0.5, 0.4032], ["N", 0.6667, 0.8333, 0.4032], ["N", 0.5, 0.0, 0.4032], ["N", 0.6667, 0.3333, 0.4032], ["N", 0.8333, 0.6667, 0.4032], ["N", 0.8333, 0.1667, 0.4032], ["Ga", 0.0, 0.5, 0.363], ["Ga", 0.1667, 0.8333, 0.363], ["Ga", 0.0, 0.0, 0.363], ["Ga", 0.1667, 0.3333, 0.363], ["Ga", 0.3333, 0.6667, 0.363], ["Ga", 0.3333, 0.1667, 0.363], ["Ga", 0.5, 0.5, 0.363], ["Ga", 0.6667, 0.8333, 0.363], ["Ga", 0.5, 0.0, 0.363], ["Ga", 0.6667, 0.3333, 0.363], ["Ga", 0.8333, 0.6667, 0.363], ["Ga", 0.8333, 0.1667, 0.363], ["N", 0.1667, 0.6667, 0.3498], ["N", 0.3333, 1.0, 0.3498], ["N", 0.1667, 0.1667, 0.3498], ["N", 0.3333, 0.5, 0.3498], ["N", 0.5, 0.8333, 0.3498], ["N", 0.5, 0.3333, 0.3498], ["N", 0.6667, 0.6667, 0.3498], ["N", 0.8333, 1.0, 0.3498], ["N", 0.6667, 0.1667, 0.3498], ["N", 0.8333, 0.5, 0.3498], ["N", 0.0, 0.8333, 0.3498], ["N", 1.0, 0.3333, 0.3498], ["H", 0.3333, 1.0, 0.3289], ["H", 0.1667, 0.1667, 0.3289], ["H", 0.3333, 0.5, 0.3289], ["H", 0.5, 0.8333, 0.3289], ["H", 0.6667, 0.6667, 0.3289], ["H", 0.6667, 0.1667, 0.3289], ["H", 0.8333, 0.5, 0.3289], ["H", 0.0, 0.8333, 0.3289], ["H", 1.0, 0.3333, 0.3289], ["Ga", 0.9998, 0.5013, 0.0008], ["Ga", 0.1686, 0.8337, 0.9998], ["Ga", 0.9979, 0.9998, 0.001], ["Ga", 0.1617, 0.3315, 0.0035], ["Ga", 0.3291, 0.6604, 0.9985], ["Ga", 0.3309, 0.1674, 0.0036], ["Ga", 0.5031, 0.5043, 0.0008], ["Ga", 0.6636, 0.829, 0.9996], ["Ga", 0.4949, 0.9961, 1.0], ["Ga", 0.6649, 0.3265, 0.999], ["Ga", 0.8325, 0.6629, 0.0011], ["Ga", 0.8277, 0.169, 0.9989], ["N", 0.1689, 0.6685, 0.0134], ["N", 0.3319, 0.0028, 0.0144], ["N", 0.1635, 0.1628, 0.0142], ["N", 0.3328, 0.4975, 0.0138], ["N", 0.4957, 0.8279, 0.0123], ["N", 0.4994, 0.3336, 0.0122], ["N", 0.67, 0.6677, 0.0145], ["N", 0.8305, 0.0011, 0.0118], ["N", 0.6599, 0.1601, 0.0141], ["N", 0.8282, 0.4957, 0.0132], ["N", 0.0002, 0.8322, 0.0133], ["N", 0.9952, 0.333, 0.0139], ["Ga", 0.1677, 0.6672, 0.0531], ["Ga", 0.3335, 0.9997, 0.0539], ["Ga", 0.1659, 0.1655, 0.0544], ["Ga", 0.3341, 0.5009, 0.0535], ["Ga", 0.4992, 0.8323, 0.0526], ["Ga", 0.5013, 0.3342, 0.0532], ["Ga", 0.6677, 0.6674, 0.0538], ["Ga", 0.8323, 0.0004, 0.0526], ["Ga", 0.6657, 0.1656, 0.0533], ["Ga", 0.8324, 0.4993, 0.0532], ["Ga", 0.0005, 0.833, 0.0533], ["Ga", 0.9982, 0.3332, 0.0536], ["N", 0.0, 0.5, 0.0665], ["N", 0.1667, 0.8333, 0.0665], ["N", 0.0, 0.0, 0.0665], ["N", 0.1667, 0.3333, 0.0665], ["N", 0.3333, 0.6667, 0.0665], ["N", 0.3333, 0.1667, 0.0665], ["N", 0.5, 0.5, 0.0665], ["N", 0.6667, 0.8333, 0.0665], ["N", 0.5, 0.0, 0.0665], ["N", 0.6667, 0.3333, 0.0665], ["N", 0.8333, 0.6667, 0.0665], ["N", 0.8333, 0.1667, 0.0665], ["Ga", 0.0, 0.5, 0.1067], ["Ga", 0.1667, 0.8333, 0.1067], ["Ga", 0.0, 0.0, 0.1067], ["Ga", 0.1667, 0.3333, 0.1067], ["Ga", 0.3333, 0.6667, 0.1067], ["Ga", 0.3333, 0.1667, 0.1067], ["Ga", 0.5, 0.5, 0.1067], ["Ga", 0.6667, 0.8333, 0.1067], ["Ga", 0.5, 0.0, 0.1067], ["Ga", 0.6667, 0.3333, 0.1067], ["Ga", 0.8333, 0.6667, 0.1067], ["Ga", 0.8333, 0.1667, 0.1067], ["N", 0.1667, 0.6667, 0.1199], ["N", 0.3333, 1.0, 0.1199], ["N", 0.1667, 0.1667, 0.1199], ["N", 0.3333, 0.5, 0.1199], ["N", 0.5, 0.8333, 0.1199], ["N", 0.5, 0.3333, 0.1199], ["N", 0.6667, 0.6667, 0.1199], ["N", 0.8333, 1.0, 0.1199], ["N", 0.6667, 0.1667, 0.1199], ["N", 0.8333, 0.5, 0.1199], ["N", 0.0, 0.8333, 0.1199], ["N", 1.0, 0.3333, 0.1199], ["Ga", 0.1667, 0.6667, 0.1601], ["Ga", 0.3333, 1.0, 0.1601], ["Ga", 0.1667, 0.1667, 0.1601], ["Ga", 0.3333, 0.5, 0.1601], ["Ga", 0.5, 0.8333, 0.1601], ["Ga", 0.5, 0.3333, 0.1601], ["Ga", 0.6667, 0.6667, 0.1601], ["Ga", 0.8333, 1.0, 0.1601], ["Ga", 0.6667, 0.1667, 0.1601], ["Ga", 0.8333, 0.5, 0.1601], ["Ga", 0.0, 0.8333, 0.1601], ["Ga", 1.0, 0.3333, 0.1601], ["N", 0.0, 0.5, 0.1732], ["N", 0.1667, 0.8333, 0.1732], ["N", 0.0, 0.0, 0.1732], ["N", 0.1667, 0.3333, 0.1732], ["N", 0.3333, 0.6667, 0.1732], ["N", 0.3333, 0.1667, 0.1732], ["N", 0.5, 0.5, 0.1732], ["N", 0.6667, 0.8333, 0.1732], ["N", 0.5, 0.0, 0.1732], ["N", 0.6667, 0.3333, 0.1732], ["N", 0.8333, 0.6667, 0.1732], ["N", 0.8333, 0.1667, 0.1732], ["Ga", 0.0, 0.5, 0.2134], ["Ga", 0.1667, 0.8333, 0.2134], ["Ga", 0.0, 0.0, 0.2134], ["Ga", 0.1667, 0.3333, 0.2134], ["Ga", 0.3333, 0.6667, 0.2134], ["Ga", 0.3333, 0.1667, 0.2134], ["Ga", 0.5, 0.5, 0.2134], ["Ga", 0.6667, 0.8333, 0.2134], ["Ga", 0.5, 0.0, 0.2134], ["Ga", 0.6667, 0.3333, 0.2134], ["Ga", 0.8333, 0.6667, 0.2134], ["Ga", 0.8333, 0.1667, 0.2134], ["N", 0.1667, 0.6667, 0.2266], ["N", 0.3333, 1.0, 0.2266], ["N", 0.1667, 0.1667, 0.2266], ["N", 0.3333, 0.5, 0.2266], ["N", 0.5, 0.8333, 0.2266], ["N", 0.5, 0.3333, 0.2266], ["N", 0.6667, 0.6667, 0.2266], ["N", 0.8333, 1.0, 0.2266], ["N", 0.6667, 0.1667, 0.2266], ["N", 0.8333, 0.5, 0.2266], ["N", 0.0, 0.8333, 0.2266], ["N", 1.0, 0.3333, 0.2266], ["H", 0.3333, 1.0, 0.2475], ["H", 0.1667, 0.1667, 0.2475], ["H", 0.3333, 0.5, 0.2475], ["H", 0.5, 0.8333, 0.2475], ["H", 0.6667, 0.6667, 0.2475], ["H", 0.6667, 0.1667, 0.2475], ["H", 0.8333, 0.5, 0.2475], ["H", 0.0, 0.8333, 0.2475], ["H", 1.0, 0.3333, 0.2475], ["O", 0.1527, 0.9047, 0.8419], ["B", 0.7605, 0.3822, 0.6943], ["B", 0.6453, 0.4344, 0.7834], ["B", 0.0451, 0.9372, 0.751], ["O", 0.0599, 0.4885, 0.7798], ["O", 0.9864, 0.6289, 0.7156], ["O", 0.7023, 0.2082, 0.922], ["B", 0.1876, 0.3495, 0.716], ["B", 0.4747, 0.9754, 0.6376], ["O", 0.1313, 0.287, 0.6129], ["O", 0.6781, 0.4265, 0.709], ["O", 0.4751, 0.7245, 0.8477], ["O", 0.4112, 0.6822, 0.6131], ["O", 0.6973, 0.8184, 0.6137], ["B", 0.1098, 0.1841, 0.757], ["B", 0.2333, 0.515, 0.9427], ["B", 0.807, 0.3057, 0.6164], ["O", 0.2118, 0.4142, 0.7967], ["O", 0.6458, 0.7908, 0.9627], ["B", 0.9289, 0.4798, 0.894], ["B", 0.7225, 0.2313, 0.95], ["O", 0.6142, 0.6673, 0.8767], ["B", 0.0549, 0.4497, 0.6335], ["O", 0.8241, 0.1286, 0.7323], ["O", 0.8216, 0.3145, 0.7807], ["O", 0.302, 0.2255, 0.954], ["O", 0.8561, 0.3444, 0.8857], ["O", 0.808, 0.1915, 0.9627], ["B", 0.6026, 0.4085, 0.7326], ["B", 0.9418, 0.3917, 0.7663], ["O", 0.9432, 0.3712, 0.739], ["B", 0.982, 0.707, 0.7363], ["Sc", 0.5758, 0.7746, 0.6508], ["B", 0.5783, 0.6146, 0.8026], ["O", 0.6913, 0.8817, 0.9035], ["B", 0.9193, 0.8369, 0.9592], ["B", 0.5198, 0.4893, 0.6333], ["O", 0.7741, 0.2722, 0.7035], ["O", 0.7033, 0.8827, 0.7309], ["O", 0.6217, 0.6403, 0.8293], ["O", 0.1376, 0.2949, 0.967], ["O", 0.1764, 0.5584, 0.6243], ["O", 0.0167, 0.8433, 0.7304], ["O", 0.5726, 0.5535, 0.6554], ["B", 0.7612, 0.9856, 0.884], ["O", 0.8549, 0.3568, 0.829], ["O", 0.6006, 0.5278, 0.7864], ["B", 0.7737, 0.2199, 0.899], ["O", 0.0384, 0.375, 0.6566], ["O", 0.1949, 0.8731, 0.6133], ["O", 0.3162, 0.4619, 0.7108], ["B", 0.8451, 0.2559, 0.7247], ["B", 0.3412, 0.1731, 0.9312], ["B", 0.6585, 0.7769, 0.7109], ["B", 0.052, 0.7018, 0.6908], ["O", 0.5554, 0.7678, 0.6933], ["O", 0.084, 0.175, 0.7844], ["B", 0.1116, 0.569, 0.8599], ["O", 0.2992, 0.6158, 0.7681], ["O", 0.3702, 0.0012, 0.6456], ["B", 0.3522, 0.6603, 0.863], ["O", 0.0819, 0.4448, 0.8479], ["B", 0.098, 0.2817, 0.801], ["O", 0.1981, 0.8828, 0.9636], ["B", 0.1745, 0.0119, 0.8592], ["O", 0.4638, 0.4364, 0.6109], ["O", 0.0628, 0.0284, 0.8671], ["O", 0.5331, 0.5352, 0.9641], ["O", 0.3725, 0.9753, 0.7038], ["O", 0.9542, 0.6608, 0.7631], ["O", 0.3044, 0.1013, 0.8684], ["B", 0.789, 0.7812, 0.6256], ["O", 0.4486, 0.9751, 0.9637], ["O", 0.8778, 0.0066, 0.6981], ["O", 0.2881, 0.4235, 0.9325], ["O", 0.6977, 0.3258, 0.6129], ["O", 0.9205, 0.5178, 0.9203], ["O", 0.1162, 0.4941, 0.9298], ["B", 0.0634, 0.2789, 0.6688], ["O", 0.176, 0.7181, 0.6843], ["O", 0.5202, 0.9851, 0.6118], ["O", 0.945, 0.4345, 0.6168], ["O", 0.6566, 0.2936, 0.9625], ["B", 0.1914, 0.5073, 0.7814], ["O", 0.9158, 0.8448, 0.8367], ["O", 0.9797, 0.9687, 0.9617], ["O", 0.3197, 0.1275, 0.6128], ["B", 0.9965, 0.7584, 0.7837], ["O", 0.8154, 0.1887, 0.6137], ["Sc", 0.7685, 0.6123, 0.6771], ["O", 0.3715, 0.2548, 0.908], ["B", 0.2423, 0.3121, 0.9509], ["O", 0.0507, 0.163, 0.6547], ["B", 0.8024, 0.0078, 0.72], ["B", 0.2865, 0.005, 0.6929], ["B", 0.7886, 0.3513, 0.8052], ["B", 0.0133, 0.5216, 0.9394], ["O", 0.0862, 0.0686, 0.7427], ["B", 0.3592, 0.2331, 0.8789], ["B", 0.9332, 0.9446, 0.8555], ["O", 0.1955, 0.0353, 0.6852], ["Sc", 0.3791, 0.8009, 0.688], ["B", 0.3298, 0.9656, 0.9537], ["O", 0.9936, 0.2508, 0.819], ["O", 0.9798, 0.7544, 0.6767], ["O", 0.0027, 0.7262, 0.8103], ["O", 0.2437, 0.6795, 0.8556], ["O", 0.0371, 0.8961, 0.7777], ["O", 0.3058, 0.6099, 0.962], ["O", 0.3389, 0.577, 0.8845], ["B", 0.9748, 0.3506, 0.8324], ["O", 0.5882, 0.6499, 0.9225], ["O", 0.6884, 0.39, 0.8055], ["B", 0.4264, 0.492, 0.7282], ["O", 0.4773, 0.4033, 0.7289], ["Sc", 0.984, 0.9499, 0.6763], ["O", 0.0191, 0.5824, 0.8762], ["O", 0.8346, 0.7008, 0.614], ["O", 0.3584, 0.6469, 0.6592], ["O", 0.8202, 0.9546, 0.8623], ["O", 0.09, 0.2868, 0.6962], ["O", 0.9981, 0.5453, 0.9656], ["B", 0.5722, 0.6838, 0.8501], ["B", 0.4317, 0.6339, 0.7681], ["O", 0.4828, 0.608, 0.7447], ["O", 0.7652, 0.108, 0.8848], ["B", 0.0632, 0.1613, 0.6254], ["Sc", 0.4259, 0.4764, 0.8976], ["O", 0.3446, 0.0552, 0.9318], ["O", 0.0064, 0.0308, 0.6147], ["O", 0.6483, 0.3892, 0.7572], ["O", 0.8085, 0.4531, 0.671], ["B", 0.2901, 0.0016, 0.623], ["B", 0.025, 0.8256, 0.8299], ["B", 0.5892, 0.6619, 0.9519], ["O", 0.718, 0.6973, 0.7075], ["B", 0.312, 0.6265, 0.6332], ["O", 0.1621, 0.307, 0.7431], ["O", 0.8558, 0.7055, 0.962], ["O", 0.5248, 0.9242, 0.6579], ["B", 0.6367, 0.7432, 0.9008], ["O", 0.5073, 0.6748, 0.7917], ["O", 0.7974, 0.8062, 0.6539], ["O", 0.4015, 0.3526, 0.8658]]}, "structure_after_r2scan": {"lattice_angstrom": [[9.567, 5.524, 0.0], [-9.567, 5.524, 0.0], [0.0, 0.0, 48.678]], "sites_fractional": [["Ga", 0.9991, 0.4991, 0.5764], ["Ga", 0.1697, 0.8393, 0.5768], ["Ga", 0.0051, 0.0052, 0.5775], ["Ga", 0.1647, 0.3296, 0.5747], ["Ga", 0.3417, 0.6692, 0.5767], ["Ga", 0.3323, 0.1625, 0.5757], ["Ga", 0.4978, 0.4949, 0.5738], ["Ga", 0.6674, 0.8323, 0.5758], ["Ga", 0.502, 0.0007, 0.5751], ["Ga", 0.665, 0.3305, 0.5759], ["Ga", 0.834, 0.6711, 0.5767], ["Ga", 0.8302, 0.1649, 0.5764], ["N", 0.169, 0.6673, 0.5655], ["N", 0.3361, 0.999, 0.5617], ["N", 0.1686, 0.166, 0.5621], ["N", 0.3319, 0.4983, 0.5631], ["N", 0.5038, 0.8336, 0.5624], ["N", 0.4998, 0.3293, 0.5627], ["N", 0.6643, 0.6635, 0.5629], ["N", 0.8354, 0.0009, 0.564], ["N", 0.6671, 0.1665, 0.5618], ["N", 0.8349, 0.5041, 0.564], ["N", 0.0011, 0.8368, 0.5637], ["N", 0.9987, 0.3342, 0.5629], ["Ga", 0.1671, 0.6672, 0.5239], ["Ga", 0.334, 1.0, 0.5226], ["Ga", 0.1668, 0.166, 0.5227], ["Ga", 0.3327, 0.4999, 0.5229], ["Ga", 0.5008, 0.8337, 0.5228], ["Ga", 0.4999, 0.3318, 0.5228], ["Ga", 0.6668, 0.6666, 0.5229], ["Ga", 0.8341, 0.0007, 0.5235], ["Ga", 0.6666, 0.1664, 0.5227], ["Ga", 0.8336, 0.5009, 0.5235], ["Ga", 0.0005, 0.8345, 0.5235], ["Ga", 0.9994, 0.3333, 0.523], ["N", 0.0, 0.5, 0.5099], ["N", 0.1667, 0.8333, 0.5099], ["N", 0.0, 0.0, 0.5099], ["N", 0.1667, 0.3333, 0.5099], ["N", 0.3333, 0.6667, 0.5099], ["N", 0.3333, 0.1667, 0.5099], ["N", 0.5, 0.5, 0.5099], ["N", 0.6667, 0.8333, 0.5099], ["N", 0.5, 0.0, 0.5099], ["N", 0.6667, 0.3333, 0.5099], ["N", 0.8333, 0.6667, 0.5099], ["N", 0.8333, 0.1667, 0.5099], ["Ga", 0.0, 0.5, 0.4697], ["Ga", 0.1667, 0.8333, 0.4697], ["Ga", 0.0, 0.0, 0.4697], ["Ga", 0.1667, 0.3333, 0.4697], ["Ga", 0.3333, 0.6667, 0.4697], ["Ga", 0.3333, 0.1667, 0.4697], ["Ga", 0.5, 0.5, 0.4697], ["Ga", 0.6667, 0.8333, 0.4697], ["Ga", 0.5, 0.0, 0.4697], ["Ga", 0.6667, 0.3333, 0.4697], ["Ga", 0.8333, 0.6667, 0.4697], ["Ga", 0.8333, 0.1667, 0.4697], ["N", 0.1667, 0.6667, 0.4565], ["N", 0.3333, 1.0, 0.4565], ["N", 0.1667, 0.1667, 0.4565], ["N", 0.3333, 0.5, 0.4565], ["N", 0.5, 0.8333, 0.4565], ["N", 0.5, 0.3333, 0.4565], ["N", 0.6667, 0.6667, 0.4565], ["N", 0.8333, 1.0, 0.4565], ["N", 0.6667, 0.1667, 0.4565], ["N", 0.8333, 0.5, 0.4565], ["N", 0.0, 0.8333, 0.4565], ["N", 1.0, 0.3333, 0.4565], ["Ga", 0.1667, 0.6667, 0.4163], ["Ga", 0.3333, 1.0, 0.4163], ["Ga", 0.1667, 0.1667, 0.4163], ["Ga", 0.3333, 0.5, 0.4163], ["Ga", 0.5, 0.8333, 0.4163], ["Ga", 0.5, 0.3333, 0.4163], ["Ga", 0.6667, 0.6667, 0.4163], ["Ga", 0.8333, 1.0, 0.4163], ["Ga", 0.6667, 0.1667, 0.4163], ["Ga", 0.8333, 0.5, 0.4163], ["Ga", 0.0, 0.8333, 0.4163], ["Ga", 1.0, 0.3333, 0.4163], ["N", 0.0, 0.5, 0.4032], ["N", 0.1667, 0.8333, 0.4032], ["N", 0.0, 0.0, 0.4032], ["N", 0.1667, 0.3333, 0.4032], ["N", 0.3333, 0.6667, 0.4032], ["N", 0.3333, 0.1667, 0.4032], ["N", 0.5, 0.5, 0.4032], ["N", 0.6667, 0.8333, 0.4032], ["N", 0.5, 0.0, 0.4032], ["N", 0.6667, 0.3333, 0.4032], ["N", 0.8333, 0.6667, 0.4032], ["N", 0.8333, 0.1667, 0.4032], ["Ga", 0.0, 0.5, 0.363], ["Ga", 0.1667, 0.8333, 0.363], ["Ga", 0.0, 0.0, 0.363], ["Ga", 0.1667, 0.3333, 0.363], ["Ga", 0.3333, 0.6667, 0.363], ["Ga", 0.3333, 0.1667, 0.363], ["Ga", 0.5, 0.5, 0.363], ["Ga", 0.6667, 0.8333, 0.363], ["Ga", 0.5, 0.0, 0.363], ["Ga", 0.6667, 0.3333, 0.363], ["Ga", 0.8333, 0.6667, 0.363], ["Ga", 0.8333, 0.1667, 0.363], ["N", 0.1667, 0.6667, 0.3498], ["N", 0.3333, 1.0, 0.3498], ["N", 0.1667, 0.1667, 0.3498], ["N", 0.3333, 0.5, 0.3498], ["N", 0.5, 0.8333, 0.3498], ["N", 0.5, 0.3333, 0.3498], ["N", 0.6667, 0.6667, 0.3498], ["N", 0.8333, 1.0, 0.3498], ["N", 0.6667, 0.1667, 0.3498], ["N", 0.8333, 0.5, 0.3498], ["N", 0.0, 0.8333, 0.3498], ["N", 1.0, 0.3333, 0.3498], ["H", 0.3333, 1.0, 0.3289], ["H", 0.1667, 0.1667, 0.3289], ["H", 0.3333, 0.5, 0.3289], ["H", 0.5, 0.8333, 0.3289], ["H", 0.6667, 0.6667, 0.3289], ["H", 0.6667, 0.1667, 0.3289], ["H", 0.8333, 0.5, 0.3289], ["H", 0.0, 0.8333, 0.3289], ["H", 1.0, 0.3333, 0.3289], ["Ga", 0.0014, 0.5031, 0.0004], ["Ga", 0.1709, 0.8363, 0.9995], ["Ga", 0.9992, 0.0012, 0.0011], ["Ga", 0.1635, 0.3336, 0.003], ["Ga", 0.3312, 0.6625, 0.9984], ["Ga", 0.3328, 0.1693, 0.0037], ["Ga", 0.5054, 0.5071, 0.0005], ["Ga", 0.6651, 0.8315, 0.0002], ["Ga", 0.4963, 0.9977, 0.9999], ["Ga", 0.6661, 0.3283, 0.9991], ["Ga", 0.8346, 0.6651, 0.0011], ["Ga", 0.8289, 0.1711, 0.9986], ["N", 0.1704, 0.6703, 0.013], ["N", 0.3333, 0.0043, 0.0144], ["N", 0.1648, 0.1647, 0.0139], ["N", 0.3347, 0.4994, 0.0136], ["N", 0.4969, 0.8299, 0.0124], ["N", 0.5012, 0.3361, 0.0122], ["N", 0.6722, 0.6696, 0.0146], ["N", 0.8324, 0.0036, 0.0119], ["N", 0.6613, 0.1618, 0.014], ["N", 0.8305, 0.4978, 0.0131], ["N", 0.0025, 0.8342, 0.0132], ["N", 0.9971, 0.3347, 0.0136], ["Ga", 0.1679, 0.6675, 0.0529], ["Ga", 0.3336, 0.9998, 0.0539], ["Ga", 0.166, 0.1659, 0.0542], ["Ga", 0.3342, 0.5011, 0.0534], ["Ga", 0.4991, 0.8326, 0.0527], ["Ga", 0.5015, 0.3346, 0.0532], ["Ga", 0.6678, 0.6674, 0.0538], ["Ga", 0.8324, 0.0009, 0.0527], ["Ga", 0.6658, 0.1657, 0.0532], ["Ga", 0.8327, 0.4996, 0.0531], ["Ga", 0.0007, 0.8331, 0.0533], ["Ga", 0.9984, 0.3334, 0.0534], ["N", 0.0, 0.5, 0.0665], ["N", 0.1667, 0.8333, 0.0665], ["N", 0.0, 0.0, 0.0665], ["N", 0.1667, 0.3333, 0.0665], ["N", 0.3333, 0.6667, 0.0665], ["N", 0.3333, 0.1667, 0.0665], ["N", 0.5, 0.5, 0.0665], ["N", 0.6667, 0.8333, 0.0665], ["N", 0.5, 0.0, 0.0665], ["N", 0.6667, 0.3333, 0.0665], ["N", 0.8333, 0.6667, 0.0665], ["N", 0.8333, 0.1667, 0.0665], ["Ga", 0.0, 0.5, 0.1067], ["Ga", 0.1667, 0.8333, 0.1067], ["Ga", 0.0, 0.0, 0.1067], ["Ga", 0.1667, 0.3333, 0.1067], ["Ga", 0.3333, 0.6667, 0.1067], ["Ga", 0.3333, 0.1667, 0.1067], ["Ga", 0.5, 0.5, 0.1067], ["Ga", 0.6667, 0.8333, 0.1067], ["Ga", 0.5, 0.0, 0.1067], ["Ga", 0.6667, 0.3333, 0.1067], ["Ga", 0.8333, 0.6667, 0.1067], ["Ga", 0.8333, 0.1667, 0.1067], ["N", 0.1667, 0.6667, 0.1199], ["N", 0.3333, 1.0, 0.1199], ["N", 0.1667, 0.1667, 0.1199], ["N", 0.3333, 0.5, 0.1199], ["N", 0.5, 0.8333, 0.1199], ["N", 0.5, 0.3333, 0.1199], ["N", 0.6667, 0.6667, 0.1199], ["N", 0.8333, 1.0, 0.1199], ["N", 0.6667, 0.1667, 0.1199], ["N", 0.8333, 0.5, 0.1199], ["N", 0.0, 0.8333, 0.1199], ["N", 1.0, 0.3333, 0.1199], ["Ga", 0.1667, 0.6667, 0.1601], ["Ga", 0.3333, 1.0, 0.1601], ["Ga", 0.1667, 0.1667, 0.1601], ["Ga", 0.3333, 0.5, 0.1601], ["Ga", 0.5, 0.8333, 0.1601], ["Ga", 0.5, 0.3333, 0.1601], ["Ga", 0.6667, 0.6667, 0.1601], ["Ga", 0.8333, 1.0, 0.1601], ["Ga", 0.6667, 0.1667, 0.1601], ["Ga", 0.8333, 0.5, 0.1601], ["Ga", 0.0, 0.8333, 0.1601], ["Ga", 1.0, 0.3333, 0.1601], ["N", 0.0, 0.5, 0.1732], ["N", 0.1667, 0.8333, 0.1732], ["N", 0.0, 0.0, 0.1732], ["N", 0.1667, 0.3333, 0.1732], ["N", 0.3333, 0.6667, 0.1732], ["N", 0.3333, 0.1667, 0.1732], ["N", 0.5, 0.5, 0.1732], ["N", 0.6667, 0.8333, 0.1732], ["N", 0.5, 0.0, 0.1732], ["N", 0.6667, 0.3333, 0.1732], ["N", 0.8333, 0.6667, 0.1732], ["N", 0.8333, 0.1667, 0.1732], ["Ga", 0.0, 0.5, 0.2134], ["Ga", 0.1667, 0.8333, 0.2134], ["Ga", 0.0, 0.0, 0.2134], ["Ga", 0.1667, 0.3333, 0.2134], ["Ga", 0.3333, 0.6667, 0.2134], ["Ga", 0.3333, 0.1667, 0.2134], ["Ga", 0.5, 0.5, 0.2134], ["Ga", 0.6667, 0.8333, 0.2134], ["Ga", 0.5, 0.0, 0.2134], ["Ga", 0.6667, 0.3333, 0.2134], ["Ga", 0.8333, 0.6667, 0.2134], ["Ga", 0.8333, 0.1667, 0.2134], ["N", 0.1667, 0.6667, 0.2266], ["N", 0.3333, 1.0, 0.2266], ["N", 0.1667, 0.1667, 0.2266], ["N", 0.3333, 0.5, 0.2266], ["N", 0.5, 0.8333, 0.2266], ["N", 0.5, 0.3333, 0.2266], ["N", 0.6667, 0.6667, 0.2266], ["N", 0.8333, 1.0, 0.2266], ["N", 0.6667, 0.1667, 0.2266], ["N", 0.8333, 0.5, 0.2266], ["N", 0.0, 0.8333, 0.2266], ["N", 1.0, 0.3333, 0.2266], ["H", 0.3333, 1.0, 0.2475], ["H", 0.1667, 0.1667, 0.2475], ["H", 0.3333, 0.5, 0.2475], ["H", 0.5, 0.8333, 0.2475], ["H", 0.6667, 0.6667, 0.2475], ["H", 0.6667, 0.1667, 0.2475], ["H", 0.8333, 0.5, 0.2475], ["H", 0.0, 0.8333, 0.2475], ["H", 1.0, 0.3333, 0.2475], ["O", 0.1812, 0.9284, 0.841], ["B", 0.7583, 0.4001, 0.6948], ["B", 0.6516, 0.478, 0.782], ["B", 0.0988, 0.9797, 0.7516], ["O", 0.0793, 0.5414, 0.7748], ["O", 0.9727, 0.655, 0.7154], ["O", 0.7342, 0.2508, 0.9214], ["B", 0.2093, 0.392, 0.7154], ["B", 0.4775, 0.9804, 0.6373], ["O", 0.1421, 0.3024, 0.6117], ["O", 0.667, 0.4396, 0.7074], ["O", 0.5023, 0.7659, 0.8506], ["O", 0.4086, 0.6816, 0.6129], ["O", 0.6953, 0.8213, 0.6135], ["B", 0.149, 0.223, 0.7564], ["B", 0.2442, 0.5263, 0.9421], ["B", 0.8078, 0.3088, 0.6164], ["O", 0.2272, 0.4608, 0.7922], ["O", 0.6529, 0.7977, 0.9633], ["B", 0.9546, 0.5094, 0.8925], ["B", 0.7342, 0.2475, 0.9498], ["O", 0.6364, 0.6945, 0.8772], ["B", 0.0537, 0.4632, 0.6339], ["O", 0.866, 0.1648, 0.7272], ["O", 0.8392, 0.3715, 0.7769], ["O", 0.308, 0.2351, 0.953], ["O", 0.892, 0.3723, 0.8848], ["O", 0.8117, 0.1979, 0.9624], ["B", 0.6013, 0.4444, 0.7311], ["B", 0.9605, 0.438, 0.7626], ["O", 0.9644, 0.4022, 0.7362], ["B", 0.9941, 0.7427, 0.7365], ["Sc", 0.5777, 0.7829, 0.6509], ["B", 0.5929, 0.6595, 0.8028], ["O", 0.7097, 0.901, 0.9061], ["B", 0.9244, 0.8404, 0.9591], ["B", 0.53, 0.4998, 0.6341], ["O", 0.774, 0.2929, 0.7049], ["O", 0.7248, 0.9208, 0.7273], ["O", 0.6412, 0.6802, 0.8293], ["O", 0.1486, 0.3099, 0.9662], ["O", 0.1744, 0.5739, 0.6249], ["O", 0.0681, 0.8842, 0.731], ["O", 0.5794, 0.5667, 0.6561], ["B", 0.7945, 0.009, 0.8884], ["O", 0.877, 0.4109, 0.8253], ["O", 0.6026, 0.5676, 0.7858], ["B", 0.8115, 0.2524, 0.8999], ["O", 0.0384, 0.3866, 0.6565], ["O", 0.1916, 0.8794, 0.6132], ["O", 0.3243, 0.5228, 0.7128], ["B", 0.8647, 0.2844, 0.7226], ["B", 0.3515, 0.1844, 0.9308], ["B", 0.6741, 0.8038, 0.7103], ["B", 0.0569, 0.7229, 0.6915], ["O", 0.5649, 0.7829, 0.693], ["O", 0.1124, 0.217, 0.7833], ["B", 0.1357, 0.6105, 0.8583], ["O", 0.3222, 0.6779, 0.7691], ["O", 0.3719, 0.005, 0.6448], ["B", 0.3751, 0.6908, 0.8641], ["O", 0.1079, 0.4982, 0.8422], ["B", 0.1176, 0.3272, 0.7972], ["O", 0.2018, 0.888, 0.9632], ["B", 0.2088, 0.0339, 0.8593], ["O", 0.4791, 0.4464, 0.6114], ["O", 0.1007, 0.0513, 0.8693], ["O", 0.5375, 0.5416, 0.9638], ["O", 0.3846, 0.9918, 0.7018], ["O", 0.9531, 0.697, 0.763], ["O", 0.3413, 0.1237, 0.8672], ["B", 0.7876, 0.7855, 0.6256], ["O", 0.4526, 0.982, 0.9636], ["O", 0.9159, 0.0262, 0.6969], ["O", 0.2987, 0.4355, 0.9315], ["O", 0.696, 0.3243, 0.6128], ["O", 0.9437, 0.5468, 0.9188], ["O", 0.1283, 0.5081, 0.9291], ["B", 0.0817, 0.3026, 0.668], ["O", 0.1786, 0.7284, 0.6881], ["O", 0.5219, 0.9867, 0.6115], ["O", 0.9436, 0.441, 0.6166], ["O", 0.6603, 0.3007, 0.9625], ["B", 0.2092, 0.5602, 0.7788], ["O", 0.9455, 0.8763, 0.8381], ["O", 0.9839, 0.9719, 0.9618], ["O", 0.3216, 0.1334, 0.6126], ["B", 0.015, 0.7933, 0.7837], ["O", 0.821, 0.1944, 0.6136], ["Sc", 0.7809, 0.6359, 0.6784], ["O", 0.3902, 0.2688, 0.9078], ["B", 0.2522, 0.3244, 0.95], ["O", 0.0694, 0.187, 0.6538], ["B", 0.8362, 0.0377, 0.7167], ["B", 0.3024, 0.0249, 0.6902], ["B", 0.808, 0.4062, 0.8019], ["B", 0.0251, 0.5353, 0.9387], ["O", 0.1516, 0.1142, 0.7438], ["B", 0.3909, 0.2527, 0.8787], ["B", 0.9684, 0.9702, 0.8586], ["O", 0.2147, 0.0575, 0.6814], ["Sc", 0.3835, 0.8107, 0.6889], ["B", 0.3341, 0.973, 0.9535], ["O", 0.0099, 0.3004, 0.8143], ["O", 0.9954, 0.778, 0.6748], ["O", 0.0199, 0.7546, 0.8098], ["O", 0.2707, 0.7188, 0.8584], ["O", 0.0764, 0.9348, 0.7782], ["O", 0.3172, 0.6208, 0.9614], ["O", 0.3551, 0.5901, 0.8825], ["B", 0.996, 0.4028, 0.8277], ["O", 0.597, 0.6632, 0.9227], ["O", 0.7056, 0.4411, 0.8034], ["B", 0.4382, 0.5477, 0.7287], ["O", 0.4846, 0.4554, 0.727], ["Sc", 0.0069, 0.9732, 0.6705], ["O", 0.0378, 0.6151, 0.8747], ["O", 0.8354, 0.7071, 0.614], ["O", 0.3589, 0.6597, 0.6592], ["O", 0.8572, 0.9766, 0.8678], ["O", 0.1271, 0.3198, 0.6941], ["O", 0.0, 0.5444, 0.9651], ["B", 0.5959, 0.7199, 0.8514], ["B", 0.4525, 0.6905, 0.7692], ["O", 0.5011, 0.6611, 0.7458], ["O", 0.8123, 0.1371, 0.8898], ["B", 0.0758, 0.1793, 0.6249], ["Sc", 0.4418, 0.4922, 0.8972], ["O", 0.3506, 0.0641, 0.9317], ["O", 0.0156, 0.0449, 0.6154], ["O", 0.6465, 0.4278, 0.7559], ["O", 0.8147, 0.4733, 0.6719], ["B", 0.2908, 0.0068, 0.6227], ["B", 0.0505, 0.8534, 0.83], ["B", 0.5954, 0.6697, 0.9522], ["O", 0.7315, 0.7215, 0.7088], ["B", 0.311, 0.6357, 0.6333], ["O", 0.1845, 0.3397, 0.7415], ["O", 0.8596, 0.7091, 0.962], ["O", 0.5286, 0.9331, 0.658], ["B", 0.653, 0.7627, 0.9021], ["O", 0.5286, 0.7289, 0.7929], ["O", 0.8012, 0.8172, 0.6534], ["O", 0.4378, 0.3745, 0.866]]}, "definitions": "The barrier for holes is the channel's valence edge less the insulator's, and that for electrons is the insulator's conduction edge less the channel's. By our own rule, the glass's valence edge passes over one filled level for every 20 anions, which in oxides usually puts it 0.2 to 0.7 eV under the highest, and with nitrogen can put it further. Its conduction edge passes over up to as many empty levels that are spread over fewer than ten atoms.", "run_times": ["r²SCAN and HSE06 on the channel's crystal (4 atoms): 11 s on 16 vCPUs (Intel Xeon).", "melt, quench and vibrations of the glass with PET-MAD, 6 runs (125 atoms): 2,809 to 3,180 s each on 4 vCPUs (AMD EPYC).", "r²SCAN relaxation of the glass in the DFT code, 6 runs (125 atoms): 286 to 665 s each on 16 vCPUs (AMD EPYC, Intel Xeon).", "levels of the glass in the DFT code, once with HSE06 and twice with dielectric-dependent PBE0, 6 runs (125 atoms): 244 to 574 s each on 16 vCPUs (AMD EPYC, Intel Xeon).", "melt and quench of the insulator on the channel with PET-MAD, 10 runs (312 atoms): 1,058 to 1,781 s each on 16 vCPUs (AMD EPYC).", "r²SCAN relaxation of the stack in the DFT code, 10 runs (402 atoms): 544 to 1,345 s each on 16 vCPUs (Intel Xeon)."]}